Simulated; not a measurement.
{"material": "amorphous SiO₂/largely crystalline HfO₂ with an oxide layer of Ce, at 3.6×10¹⁴ cations/cm²", "family": "thinner and thicker dipole layers between amorphous silica and largely crystalline hafnia", "design": {"dopant": "Ce", "codopant": null, "share": 50, "cations": 4}, "added_cations_1e14_per_cm2": {"Ce": 3.63}, "method": "Learned potentials made this structure. NEP89 quenched the two films, and PET-MAD relaxed them, and then, with every mass set to 25 u, melted the middle of the stack at 5000 K, held it at 3200 K for 4.5 ps, cooled it to 1400 K in 9 ps and then to 100 K, and relaxed it. r²SCAN at 500 eV (PAW, Γ point, dipole correction) then relaxed it for up to 12 steps, towards 0.12 eV/Å. Atoms tagged 0 stayed where the potentials put them, and those tagged 2 moved as one body. The undoped stacks' and crystalline oxides' values were calculated beforehand in the DFT code, with the same PAW files. A threshold shift is the vacuum step of a blank, which is the same stack with a layer of HfO₂, less this stack's. The blank's layer has as many cations as this one. What HSE06 adds to the blank is taken from a blank with eight. No cell was tested for whether bonds still join the silica to the hafnia.", "check_against_measurements": "At this dose the method failed its check. With La, Al and Y, mean shifts from the blank were 0.165 V off, where predicting no shift gives 0.166, though the three came out in the measured order. From the stack with no layer, which wasn't the check's zero, they were 0.05 V off. The measured values were interpolated or scaled from other doses, and the other elements and quantities are unchecked at this one. No measured shift was compared for Ce.", "limits": "There is no silicon channel, gate metal or fixed charge, and the layer was put at the interface by hand. The potentials have no explicit long-range electrostatics. PET-MAD's energies favour large dipoles more than r²SCAN's do, so it probably exaggerates differences between layers. The slab's free faces can set its gap. The melt's height is fixed by an assumed volume for each oxide, which the added thickness mostly repeats.", "note": "This is one small glass. Its step scatters from glass to glass by 0.6 to 1.2 V, depending on the layer, so only the mean of many is a prediction. A state's shares are as the DFT code divides it among the atoms, and another division would give other shares.", "zero_of_the_shifts": "The blank only adds HfO₂ to HfO₂, which should shift nothing, yet its vacuum step lies 0.21 ± 0.05 V from that of the stack with no layer, for an unknown cause. So the zero of these shifts is unsure by about that much, and those from the blank were mostly more negative than the measured ones.", "threshold_shift_of_all_cells_V": {"mean": -0.343, "standard_error": 0.061, "cells": 125, "mean_from_the_stack_with_no_layer": -0.133}, "r2SCAN": {"vacuum_step_hafnia_less_silica_eV": -1.383, "slab_gap_eV": 1.392, "highest_filled_state_shares": {"O": 0.94, "Si": 0.0, "Hf": 0.04, "Ce": 0.01}, "lowest_empty_state_shares": {"O": 0.02, "Si": 0.0, "Hf": 0.0, "Ce": 0.98}, "threshold_shift_V": -0.014, "largest_force_left_eV_per_angstrom": 0.044, "dopants": {"Ce": {"effective_coordination_number": 5.26, "oxygen_bond_angstrom": 2.235, "share_of_its_oxygens_on_Si": 0.5, "share_of_its_oxygens_on_Hf": 0.56}}, "Si_O_Si_bridges": 41, "oxygens_on_one_Si": 14, "O_O_bonds": 0}, "structure_from_the_learned_potentials": {"cell_angstrom": [10.5, 10.5, 28.0], "elements": "O Si Si Si O O O Si O O O Si Si O Si O Si Si Si O Si O O Si O O O Si Si O O O O O Si O O Si O O Si O O O O Si O O Si O O O O Si O Si O O O Si Si O O Si O O O O O O O O O O O O O O O Hf O O O Hf O O O Hf O O Hf O Hf O O O O Hf O O O Hf O O Hf O O Hf Hf Hf O O O Hf O Hf O O O O O Hf Hf Hf Hf O O O Hf Hf O O Hf O O O Hf Hf Hf O Hf O O O O Ce O O O Ce O O Ce O O Ce", "tags": "001111000001101110010001101001100011101001111100110101001111100011011110122121111112121212212111211222211221211221212212121221111222122211212221111111111111", "positions_angstrom": [[3.377, 3.662, 6.027], [4.443, 4.417, 7.011], [7.318, 6.802, 9.103], [2.715, 9.362, 15.0], [10.386, 4.32, 12.468], [10.039, 1.811, 11.993], [4.053, 10.207, 8.475], [3.452, 9.07, 7.472], [10.32, 10.194, 5.84], [0.429, 7.787, 7.123], [9.6, 4.135, 7.338], [3.97, 8.785, 12.188], [4.841, 0.236, 9.826], [0.727, 4.237, 5.383], [6.925, 4.665, 11.343], [0.424, 9.673, 11.822], [1.028, 8.19, 11.416], [1.226, 7.245, 8.472], [0.24, 4.218, 8.457], [2.089, 1.063, 12.581], [5.361, 7.169, 6.955], [0.87, 9.965, 8.295], [9.397, 2.346, 5.349], [9.714, 3.313, 11.401], [0.968, 1.113, 10.096], [4.699, 8.564, 6.568], [7.887, 9.768, 11.801], [9.644, 3.925, 5.751], [10.428, 0.563, 8.97], [2.628, 8.258, 11.471], [9.06, 0.081, 9.641], [4.219, 6.012, 6.888], [7.773, 5.666, 7.982], [6.551, 6.678, 5.963], [0.767, 0.772, 11.675], [4.438, 1.8, 10.0], [10.194, 3.663, 9.878], [0.819, 9.331, 6.795], [1.936, 0.368, 15.08], [2.749, 7.837, 8.31], [1.814, 3.294, 6.229], [5.933, 3.352, 14.392], [8.302, 7.562, 13.205], [3.646, 9.365, 13.695], [6.817, 5.247, 12.842], [2.514, 1.591, 14.081], [6.019, 4.172, 6.618], [0.948, 5.666, 8.568], [7.81, 9.708, 10.177], [6.444, 10.425, 9.642], [9.992, 1.498, 7.717], [8.097, 3.51, 11.508], [1.41, 1.772, 5.819], [4.22, 3.435, 10.103], [2.364, 9.515, 6.344], [7.235, 5.285, 6.473], [4.898, 7.479, 12.34], [3.045, 3.957, 11.125], [0.629, 7.787, 9.897], [7.943, 9.18, 13.325], [4.967, 2.71, 15.486], [4.112, 3.984, 8.535], [5.928, 7.349, 8.483], [10.37, 1.303, 6.135], [7.349, 5.933, 10.446], [1.945, 3.08, 14.187], [1.483, 3.366, 7.827], [8.039, 8.208, 9.535], [4.492, 9.963, 11.215], [6.481, 9.051, 13.987], [5.63, 3.99, 10.711], [8.346, 4.826, 5.356], [3.459, 9.364, 16.492], [3.377, 5.391, 20.833], [10.376, 0.14, 20.83], [8.476, 2.042, 15.299], [6.876, 7.918, 20.643], [0.057, 1.622, 16.975], [7.011, 4.3, 16.841], [3.338, 7.921, 18.525], [5.093, 6.759, 18.949], [9.057, 9.672, 14.406], [1.538, 1.568, 19.037], [10.377, 3.917, 22.219], [1.579, 8.27, 14.947], [8.625, 2.623, 22.59], [8.526, 1.61, 18.71], [1.626, 1.253, 21.113], [3.316, 1.394, 17.216], [5.126, 7.875, 22.598], [3.377, 3.915, 22.215], [8.541, 4.107, 18.86], [5.128, 1.252, 21.113], [0.015, 9.549, 16.863], [1.544, 6.753, 18.931], [5.928, 1.874, 16.579], [3.375, 2.664, 20.629], [10.305, 2.923, 18.488], [5.233, 1.46, 18.99], [1.63, 5.063, 22.65], [3.376, 0.137, 20.827], [8.626, 6.509, 21.13], [1.626, 2.623, 22.583], [5.31, 6.25, 15.198], [6.242, 7.027, 13.714], [8.627, 10.32, 22.646], [10.377, 5.393, 20.837], [6.898, 8.306, 18.545], [10.376, 9.172, 22.225], [1.558, 0.357, 17.365], [3.316, 6.454, 17.091], [5.126, 2.622, 22.585], [10.369, 2.668, 20.632], [8.6, 5.578, 17.385], [5.127, 5.062, 22.648], [10.378, 8.252, 18.532], [10.368, 7.92, 20.644], [8.624, 7.876, 22.605], [1.753, 9.299, 18.679], [6.875, 2.666, 20.63], [6.948, 6.885, 17.169], [8.626, 1.256, 21.115], [6.872, 2.94, 18.469], [5.129, 6.504, 21.126], [6.878, 3.915, 22.218], [8.656, 9.319, 18.6], [4.963, 9.244, 18.744], [5.151, 4.081, 18.709], [4.992, 0.173, 17.354], [3.377, 9.171, 22.222], [6.878, 5.391, 20.835], [1.628, 10.318, 22.644], [1.434, 5.574, 16.998], [5.125, 10.318, 22.644], [1.624, 7.876, 22.597], [8.628, 5.064, 22.651], [5.247, 5.599, 17.089], [3.488, 2.934, 18.509], [6.877, 9.17, 22.224], [8.718, 6.83, 19.026], [1.627, 6.506, 21.127], [6.877, 0.138, 20.83], [3.374, 7.916, 20.641], [10.327, 6.915, 16.951], [4.136, 3.803, 16.388], [8.72, 0.275, 16.561], [6.741, 9.755, 16.972], [4.065, 1.655, 14.591], [10.238, 4.35, 17.033], [7.963, 3.805, 14.481], [1.85, 4.03, 18.285], [8.679, 5.728, 15.209], [1.897, 4.827, 12.953], [1.293, 5.626, 14.919], [0.623, 7.047, 12.499], [10.176, 7.375, 14.544]]}, "structure_after_r2SCAN": {"cell_angstrom": [10.5, 10.5, 28.0], "elements": "O Si Si Si O O O Si O O O Si Si O Si O Si Si Si O Si O O Si O O O Si Si O O O O O Si O O Si O O Si O O O O Si O O Si O O O O Si O Si O O O Si Si O O Si O O O O O O O O O O O O O O O Hf O O O Hf O O O Hf O O Hf O Hf O O O O Hf O O O Hf O O Hf O O Hf Hf Hf O O O Hf O Hf O O O O O Hf Hf Hf Hf O O O Hf Hf O O Hf O O O Hf Hf Hf O Hf O O O O Ce O O O Ce O O Ce O O Ce", "tags": "001111000001101110010001101001100011101001111100110101001111100011011110122121111112121212212111211222211221211221212212121221111222122211212221111111111111", "positions_angstrom": [[3.377, 3.662, 6.027], [4.443, 4.417, 7.011], [7.334, 6.822, 9.072], [2.673, 9.301, 14.786], [10.307, 4.302, 12.478], [10.054, 1.797, 11.965], [4.053, 10.207, 8.475], [3.452, 9.07, 7.472], [10.32, 10.194, 5.84], [0.429, 7.787, 7.123], [9.6, 4.135, 7.338], [4.0, 8.758, 12.006], [4.881, 0.264, 9.759], [0.727, 4.237, 5.383], [6.95, 4.656, 11.239], [0.418, 9.666, 11.792], [1.045, 8.211, 11.321], [1.226, 7.245, 8.472], [0.24, 4.218, 8.457], [2.156, 1.052, 12.404], [5.361, 7.169, 6.955], [0.87, 9.965, 8.295], [9.397, 2.346, 5.349], [9.712, 3.292, 11.372], [0.981, 1.134, 10.054], [4.699, 8.564, 6.568], [7.743, 9.874, 11.681], [9.644, 3.925, 5.751], [10.428, 0.563, 8.97], [2.64, 8.328, 11.264], [9.072, 0.101, 9.644], [4.219, 6.012, 6.888], [7.773, 5.666, 7.982], [6.551, 6.678, 5.963], [0.776, 0.76, 11.612], [4.459, 1.808, 9.977], [10.225, 3.659, 9.881], [0.819, 9.331, 6.795], [1.923, 0.325, 14.842], [2.749, 7.837, 8.31], [1.814, 3.294, 6.229], [5.975, 3.29, 14.078], [8.254, 7.608, 12.915], [3.644, 9.274, 13.521], [6.837, 5.244, 12.726], [2.557, 1.562, 13.898], [6.019, 4.172, 6.618], [0.948, 5.666, 8.568], [7.777, 9.751, 10.067], [6.466, 10.491, 9.463], [9.992, 1.498, 7.717], [8.089, 3.47, 11.422], [1.41, 1.772, 5.819], [4.232, 3.425, 10.07], [2.364, 9.515, 6.344], [7.235, 5.285, 6.473], [4.914, 7.435, 12.098], [3.055, 3.935, 11.093], [0.559, 7.811, 9.842], [7.844, 9.195, 13.143], [5.017, 2.691, 15.19], [4.112, 3.984, 8.535], [5.928, 7.349, 8.483], [10.37, 1.303, 6.135], [7.418, 5.941, 10.404], [1.968, 3.036, 14.045], [1.483, 3.366, 7.827], [8.039, 8.242, 9.478], [4.603, 9.964, 11.14], [6.409, 9.011, 13.847], [5.64, 4.007, 10.639], [8.346, 4.826, 5.356], [3.42, 9.311, 16.262], [3.245, 5.455, 20.498], [10.244, 0.204, 20.495], [8.423, 1.982, 14.938], [6.744, 7.983, 20.308], [-0.062, 1.658, 16.659], [6.92, 4.324, 16.52], [3.238, 7.979, 18.196], [4.994, 6.82, 18.608], [8.969, 9.651, 14.221], [1.414, 1.62, 18.709], [10.245, 3.981, 21.884], [1.522, 8.234, 14.771], [8.493, 2.688, 22.255], [8.401, 1.654, 18.376], [1.494, 1.318, 20.778], [3.213, 1.391, 16.913], [4.993, 7.94, 22.263], [3.245, 3.98, 21.88], [8.427, 4.161, 18.554], [4.996, 1.317, 20.778], [-0.102, 9.585, 16.567], [1.412, 6.805, 18.604], [5.94, 1.867, 16.32], [3.243, 2.729, 20.294], [10.187, 2.963, 18.156], [5.102, 1.526, 18.67], [1.498, 5.128, 22.314], [3.244, 0.202, 20.492], [8.494, 6.573, 20.795], [1.494, 2.687, 22.248], [5.085, 6.197, 14.867], [6.195, 7.005, 13.534], [8.495, 10.384, 22.312], [10.245, 5.457, 20.502], [6.761, 8.32, 18.215], [10.243, 9.237, 21.89], [1.428, 0.397, 17.064], [3.201, 6.449, 16.811], [4.994, 2.686, 22.25], [10.237, 2.733, 20.297], [8.473, 5.625, 17.082], [4.995, 5.127, 22.313], [10.253, 8.312, 18.213], [10.235, 7.984, 20.309], [8.492, 7.941, 22.27], [1.639, 9.341, 18.373], [6.743, 2.731, 20.295], [6.806, 6.909, 16.805], [8.494, 1.321, 20.78], [6.758, 2.994, 18.161], [4.996, 6.569, 20.791], [6.746, 3.98, 21.883], [8.525, 9.368, 18.274], [4.852, 9.305, 18.484], [5.028, 4.133, 18.388], [4.9, 0.194, 17.07], [3.244, 9.236, 21.887], [6.746, 5.456, 20.5], [1.496, 10.383, 22.309], [1.315, 5.623, 16.771], [4.993, 10.383, 22.31], [1.492, 7.941, 22.262], [8.496, 5.129, 22.316], [5.129, 5.612, 16.771], [3.388, 2.954, 18.181], [6.744, 9.235, 21.889], [8.557, 6.895, 18.694], [1.494, 6.57, 20.792], [6.745, 0.203, 20.495], [3.242, 7.981, 20.306], [10.189, 6.951, 16.66], [4.127, 3.761, 16.057], [8.578, 0.295, 16.298], [6.607, 9.738, 16.668], [4.113, 1.572, 14.368], [10.104, 4.386, 16.702], [8.024, 3.8, 14.222], [1.733, 4.05, 17.967], [8.552, 5.837, 14.923], [1.896, 4.834, 12.86], [1.217, 5.617, 14.708], [0.681, 7.027, 12.363], [10.06, 7.429, 14.303]]}, "run_times": ["melt and quench of 2 cells with the learned potential PET-MAD, 64 runs (156 atoms): 2,606 to 5,207 s each on 4 vCPUs (AMD EPYC, Intel Xeon).", "r²SCAN relaxation, 128 runs (156 atoms): 310 to 4,120 s each on 16 vCPUs (AMD EPYC, Intel Xeon).", "HSE06 single point, 4 runs (156 atoms): 414 to 1,351 s each on 16 vCPUs (AMD EPYC)."]}